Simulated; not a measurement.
{"formula": "PdSn4As2", "space_group": "C2/m", "property": "relaxed structure and formation energy", "method": {"name": "r²SCAN+rVV10", "program": "dft"}, "notes": ["The values with spin–orbit coupling rest on a further run, with no atom moved. All the others leave it out.", "The hull is built from a list of measured and predicted phases of these elements, in the same method. Most of those were relaxed by a learned potential and then loosely by DFT, which in a few left the potential's cell as it was.", "In our tests the cohesive energies of 22 transition metals missed by 0.4 eV per atom on average, and a compound carries its elements' errors in proportion.", "The states at the Fermi level are averaged over about 0.1 eV.", "A label such as Sn1 counts that element's sites, in the structure's order.", "Our list of phases has no other structure of this formula, so none was compared."], "structure": {"cell": {"a": 12.456, "b": 3.957, "c": 7.568, "beta": 109.31}, "sites": [["Pd", "2a", 0, 0, 0], ["Sn", "4i", 0.1225, 0, 0.3535], ["Sn", "4i", 0.3574, 0, 0.0482], ["As", "4i", 0.3493, 0, 0.4022]], "relaxed_in": "r²SCAN+rVV10", "before_relaxation": {"source": "a calculated one from the Alexandria database", "space_group": "P-1", "cell": {"a": 4.061, "b": 6.515, "c": 7.653, "alpha": 107.93, "beta": 90.2, "gamma": 107.09}, "sites": [["Pd", "1a", 0, 0, 0], ["Sn", "2i", 0.1275, 0.2512, 0.3522], ["Sn", "2i", 0.3663, 0.7172, 0.0484], ["As", "2i", 0.3531, 0.7109, 0.4075]]}}, "values": {"formation_energy_eV_per_atom": -0.142, "energy_above_hull_meV_per_atom": 70, "cohesive_energy_eV_per_atom": 3.63, "band_gap_eV": 0.0, "states_at_fermi_level_per_eV_per_atom": 0.24, "unenhanced_sommerfeld_coefficient_mJ_per_K2_per_mol_of_atoms": 0.57, "density_g_per_cm3": 6.9, "volume_Å3_per_atom": 25.15, "magnetic_order": "none", "formation_energy_with_spin_orbit_eV_per_atom": -0.138, "band_gap_with_spin_orbit_eV": 0.0, "states_at_fermi_level_with_spin_orbit_per_eV_per_atom": 0.24, "dimensions_of_bonding": 3, "is_polar": false, "nearest_neighbours_Å": {"Pd–Sn": 2.61, "Sn–As": 2.65}, "neighbours": {"Pd": "6 Sn (2 at 2.61 and 4 at 2.76 Å) [octahedron]", "Sn1": "1 Pd at 2.61 Å and 3 As (2 at 2.65 and 1 at 2.72 Å) [SnAs₃, with angles of 91 and 97°]", "Sn2": "1 As at 2.71 Å, 2 Pd at 2.76 Å and 2 Sn at 3.21 Å", "As": "4 Sn (2 at 2.65, 1 at 2.71 and 1 at 2.72 Å)"}, "shortest_distances_of_other_pairs_Å": {"Pd–Pd": 3.96}, "lowest_mixture_of_other_formulas": [{"formula": "Sn4As3", "space_group": "R-3m", "share_of_atoms": 0.667, "formation_energy_eV_per_atom": -0.087, "structure_is_from": "the Materials Project"}, {"formula": "PdSn", "space_group": "Pnma", "share_of_atoms": 0.191, "formation_energy_eV_per_atom": -0.533, "structure_is_from": "the Materials Project"}, {"formula": "PdSn2", "space_group": "I4_1/acd", "share_of_atoms": 0.143, "formation_energy_eV_per_atom": -0.367, "structure_is_from": "the Materials Project"}], "energy_above_that_mixture_meV_per_atom": 70}, "notes_on_the_results": {"notes": ["DFT reaches this structure both by itself and after a learned potential has taken the relaxation's first steps. No distortion of lower symmetry was looked for, except any that an order of spins or orbitals brings, so the crystal may be unstable against one.", "The crystal's relaxation began in space group P-1 with 7 atoms in the primitive cell, and ended within 0.03 Å of the higher symmetry of space group C2/m.", "Through its 3 As, Sn1 shares edges with 2 Sn, and corners with 5 Sn (Sn–As–Sn 97 to 130°). Through its 1 As, Sn2 shares corners with 3 Sn (Sn–As–Sn 104 to 130°). That count leaves out Pd.", "The formation energy is relative to fcc Pd (ferromagnetic in r²SCAN+rVV10, unlike the real metal; the moments lower that metal by about 10 meV per Pd atom), grey Sn and grey As.", "No moments survive from a start with parallel spins."], "on_the_method": {"known_error": "On compounds with a large volume per atom in our tests, it missed measured formation enthalpies by 0.06 eV per atom and volumes by 1.7% on average. Its competing phases and elements may have used any of our builds. Put on one zero, their energies agreed within 0.13 meV per atom in nine of ten, but about one magnetic run in fifty ended in another state."}}, "run_times": {"relaxation_and_ground_state": ["The learned potential PET-MAD, first guess at the structure, which DFT may not use (7 atoms): 10 s on 4 vCPUs (AMD EPYC).", "r²SCAN+rVV10 single point, 2 runs (7 atoms, 64 k-points, spin-polarised): 17 to 18 s each on 4 vCPUs (AMD EPYC).", "r²SCAN+rVV10 single point, 2 runs (7 atoms, 180 k-points, light settings): 7 s (spin-polarised) and 7 s on 16 vCPUs (AMD EPYC).", "r²SCAN+rVV10 relaxation, 3 runs (7 atoms): from 10 s (84 k-points, 5 steps) to 33 s (528 k-points, 7 steps) on 16 vCPUs (AMD EPYC), summing to 70 s.", "r²SCAN+rVV10 single point with band energies (7 atoms, 288 k-points, bands at 714 k-points): 18 s on 16 vCPUs (AMD EPYC).", "r²SCAN+rVV10 single point with density of states (7 atoms, 120 k-points, 960-point k-mesh for the density of states): 12 s on 16 vCPUs (AMD EPYC).", "r²SCAN+rVV10+SOC single point with density of states (7 atoms, 120 k-points, 960-point k-mesh for the density of states): 54 s on 16 vCPUs (AMD EPYC).", "Together these used 48 vCPU-minutes."]}}